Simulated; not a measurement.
{"formula": "BaCr(PO4)2", "space_group": "P-3", "property": "relaxed structure and formation energy", "method": {"name": "r²SCAN+U (U = 1 eV on Cr)", "program": "dft", "known_error": "On oxides and halides with a U in our tests, it missed measured formation enthalpies by 0.03 eV per atom and volumes by 1% on average. Its competing phases and elements may have used one too. Put on one zero, their energies agreed within 0.13 meV per atom in nine of ten, but about one magnetic run in fifty ended in another state."}, "notes": ["A learned potential took the relaxation's first steps, and DFT finished it. No distortion of lower symmetry was looked for, except any that an order of spins or orbitals brings, so the crystal may be unstable against one.", "The hull is built from a list of measured and predicted phases of these elements, in the same method. Most of those were relaxed by a learned potential and then loosely by DFT, which in a few left the potential's cell as it was.", "The energies of the metals with a U, and of O₂, F₂ and Cl₂, each have a shift that is fitted to measured formation enthalpies.", "A label such as O1 counts that element's sites, in the structure's order.", "The formation energy is relative to bcc Ba, Cr's fitted energy, black P (measured enthalpies usually start from red P or else from white P, which lies higher) and O₂'s fitted energy.", "r²SCAN+U can choose the wrong magnetic order, or give one to a crystal that really has none."], "caution": "Some of these results are doubtful; see the notes after them.", "values": {"formation_energy_eV_per_atom": -2.67, "energy_above_hull_meV_per_atom": 16, "band_gap_eV": 0.4, "gap_is_direct": false, "least_direct_gap_eV": 0.77, "density_g_per_cm3": 4.09, "volume_Å3_per_atom": 12.84, "magnetic_order": "ferromagnetic", "kind_of_order_is_decided_in_this_method": false, "net_moment_μB_per_formula_unit": 2.0, "dimensions_of_bonding": 3, "is_polar": false, "nearest_neighbours_Å": {"P–O": 1.52, "Cr–O": 1.9, "Ba–O": 2.87}, "neighbours": {"Ba": "12 O (6 at 2.87 and 6 at 3.07 Å)", "Cr": "6 O at 1.90 Å [CrO₆ octahedron]", "P": "4 O (1 at 1.52 and 3 at 1.54 Å)", "O1": "1 P at 1.52 Å and 3 Ba at 2.87 Å", "O2": "1 P at 1.54 Å, 1 Cr at 1.90 Å (P–O–Cr 139°) and 1 Ba at 3.07 Å"}, "shortest_distances_of_other_pairs_Å": {"Ba–Cr": 3.8}, "lowest_mixture_of_other_formulas": [{"formula": "BaCr2(P2O7)2", "space_group": "P-1", "share_of_atoms": 0.7, "formation_energy_eV_per_atom": -2.664, "structure_is_from": "the Materials Project"}, {"formula": "Ba2P2O7", "space_group": "Pnma", "share_of_atoms": 0.183, "formation_energy_eV_per_atom": -3.112, "structure_is_from": "the Materials Project"}, {"formula": "BaCrO4", "space_group": "Pnma", "share_of_atoms": 0.1, "formation_energy_eV_per_atom": -2.51, "structure_is_from": "the Materials Project"}, {"formula": "O2", "share_of_atoms": 0.017}], "energy_above_that_mixture_meV_per_atom": 16}, "structure": {"cell": {"a": 4.84, "c": 7.595}, "sites": [["Ba", "1a", 0, 0, 0], ["Cr", "1b", 0, 0, 0.5], ["P", "2d", "1/3", "2/3", 0.2868], ["O", "2d", "1/3", "2/3", 0.087], ["O", "6g", 0.0607, 0.3406, 0.3506]], "relaxed_in": "r²SCAN+U (U = 1 eV on Cr)", "before_relaxation": {"source": "a calculated one from the Alexandria database", "space_group": "P-3", "cell": {"a": 4.918, "c": 7.737}, "sites": [["Ba", "1a", 0, 0, 0], ["Cr", "1b", 0, 0, 0.5], ["P", "2d", "1/3", "2/3", 0.2869], ["O", "2d", "1/3", "2/3", 0.089], ["O", "6g", 0.0656, 0.3414, 0.3497]]}}, "notes_on_the_results": {"notes": ["Through its 12 O, Ba shares faces with 2 Cr, and edges with 6 Ba and 6 P. Through its 6 O, Cr shares faces with 2 Ba, and corners with 6 P. Through its 4 O, P shares edges with 3 Ba, and corners with 3 Cr.", "Another structure of this formula, one from OQMD in space group C2/m, lies 9 meV per atom below the crystal. That structure has a formation energy of −2.679 eV per atom and 13.2 Å³ per atom, and is listed with 12 atoms in its primitive cell. On its own mesh of k-points, that structure's gap is 0.2 eV in r²SCAN+U (a full calculation may find another magnetic order, and a gap that differs by about 1 eV).", "The magnetic order is undecided, since the lowest states are too close to rank with confidence.", "Occupations of the d shells' natural orbitals, out of 1 for each spin, with U = 1 eV on Cr: Cr, majority 0.97 × 2, 0.40, 0.36 × 2 and minority 0.30 × 2, 0.19, 0.12 × 2.", "The electrons with a U may settle in several states, and this is the lowest that a search found in this cell.", "The band gap is indirect, from L to Γ. Both edges of the gap belong to the majority spin. The least direct gap within one spin lies at a point near k = (0.12, 0.33, 0.05). Here k is in the reciprocal axes of the conventional cell.", "In our tests on oxides of tetravalent or pentavalent Cr, so narrow a gap in r²SCAN with a U was typically a quarter of HSE06's. So it may be several times too narrow, though the only one that we could set against measurement was too wide."]}, "run_times": {"relaxation_and_ground_state": ["The learned potential PET-OMat, first guess at the structure, which DFT may not use (12 atoms): 11 s on 4 vCPUs (AMD EPYC).", "r²SCAN+U single point, 13 runs (12 atoms): from 10 s to 26 s (both of those: 75 k-points, spin-polarised) on 4 vCPUs (AMD EPYC), summing to 3.6 min.", "r²SCAN+U single point, 11 runs (spin-polarised): from 8 s (12 atoms, 192 k-points, light settings) to 29 s (48 atoms, 36 k-points, light settings) on 16 vCPUs, summing to 2.7 min.", "r²SCAN+U search for the lowest filling of the orbitals, 2 runs (12 atoms, 18 k-points, spin-polarised, light settings): 7 to 29 s each on 4 vCPUs (AMD EPYC).", "r²SCAN+U relaxation (12 atoms, 150 k-points, spin-polarised, 6 steps): 13 s on 16 vCPUs (AMD EPYC).", "r²SCAN+U single point with band energies, 3 runs (12 atoms, 288 k-points, spin-polarised): from 13 s (bands at 171 k-points) to 14 s (bands at 21 k-points) on 16 vCPUs (AMD EPYC), summing to 41 s.", "Together these used 76 vCPU-minutes."]}}